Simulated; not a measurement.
{"formula": "SrZrO3", "space_group": "Pnma", "property": "point defect", "of": {"defect": "N on O's site", "site": ["O", "8d", 0.2147, 0.5393, 0.7145]}, "method": {"name": "HSE06 supercell at one k-point, with the atoms relaxed from where r²SCAN left them after a search in PBEsol, and corrected for its size, with r²SCAN's changes of energy in a larger supercell of 200 atoms", "program": "VASP 6.6.1, with our DFT code for the band gap and the permittivities, and pydefect 0.10.1 for the correction", "known_error": "Only two deep acceptors' levels were checked, which were 0.06 and 0.13 eV deeper than measured; those tests had no larger supercell and no relaxation in the hybrid."}, "notes": ["The remaining notes are on the crystal's structure and ground state.", "The gap in r²SCAN is typically 20 to 30% too narrow, by our tests."], "caution": "Some of these results are doubtful; see the notes after them.", "structure": {"cell": {"a": 5.839, "b": 8.209, "c": 5.794}, "sites": [["Sr", "4c", 0.0303, 0.25, 0.4933], ["Zr", "4a", 0, 0, 0], ["O", "4c", 0.4814, 0.25, 0.5744], ["O", "8d", 0.2147, 0.5393, 0.7145]], "relaxed_in": "r²SCAN", "starting_structure": "a measured one from the Crystallography Open Database"}, "values": {"host_band_gap_eV": 5.31, "stable_charges": [3, 2, 0, -1], "further_charges_may_be_stable": true, "transition_levels": [{"charges": "+3/+2", "above_valence_band_eV": 1.51, "below_conduction_band_eV": 3.8}, {"charges": "+2/0", "above_valence_band_eV": 1.96, "below_conduction_band_eV": 3.35}, {"charges": "0/-1", "above_valence_band_eV": 2.11, "below_conduction_band_eV": 3.2}], "capture_of_a_carrier": {"charge_before": 0, "captures": "electron", "zero_phonon_line_eV": 3.2, "relaxation_energy_eV": 1.19, "mean_phonon_energy_meV": 55, "huang_rhys_factor": 21.7, "classical_barrier_to_nonradiative_capture_eV": 0.84, "emission_peak_if_radiative_eV": 2.0, "emission_width_at_300_K_eV": 0.68}}, "ground_state": {"method": "r²SCAN", "program": "our DFT code", "energy_above_hull_meV_per_atom": 0, "magnetic_order": "none"}, "notes_on_the_results": {"notes": ["Charges from +3 to −1 were calculated, in a supercell of 80 atoms whose images lie 11.6 Å apart. There, at one mean-value k-point, away from Γ, VASP relaxed 84 defect structures with PBEsol, and then, with r²SCAN, the best at each charge that the defect held. A relaxation stops, often at its first step in the second functional, once it is predicted to gain under 4 meV more in the first or 8 meV in the second, and that gain is counted. One that runs out of steps may have up to 50 meV left. The size correction (after Kumagai and Oba) uses a static permittivity of 33 to 38 by axis. Each of two sites of O had its own search through the charges. The numbers here are for the site O2, on which the defect costs least in r²SCAN, to within 0.05 eV, at a charge of 0.", "VASP then relaxed the perfect cell and five of the defect's structures in HSE06, on the same lattice. The perfect cell's atoms moved by up to 0.01 Å, which gained 0.02 eV, and the defect's structures were given the same moves beforehand. The valence-band top is the perfect cell's highest level, moved by r²SCAN's step from its k-point to the true top, and the gap of 5.3 eV is HSE06's by our DFT code.", "With r²SCAN, VASP also relaxed the states that are stable or nearly so in a larger supercell, of 200 atoms whose images lie 15.4 Å apart, and corrected them likewise. That changed their energies by −0.05 eV at +3, +0.02 eV at +2, −0.05 eV at +1, 0.00 eV at 0 and +0.01 eV at −1. HSE06 wasn't run in that cell, and its energies at those charges are given the same changes.", "As the Fermi level rises through the gap, the defect's charge goes from +3 to +2, then 0, then −1. (+3/+2) lies 1.51 eV above the valence-band top and 3.80 eV below the conduction-band bottom. (+2/0) lies 1.96 eV above the valence-band top and 3.35 eV below the conduction-band bottom. It takes more than one electron at once (negative U), and there the charge +1 lies 0.26 eV higher. (0/−1) lies 2.11 eV above the valence-band top and 3.20 eV below the conduction-band bottom.", "Counting from the valence-band top, the study from r²SCAN's energies, in the same gap, has (+3/+2) at 1.38 eV; (+2/0) at 1.85 eV; (0/−1) at 2.15 eV.", "At a charge of −1, it has 2 Zr at 2.03 Å and 1 Sr at 2.58 Å, where O had 2 Zr at 2.10 Å and 1 Sr at 2.56 Å. At a charge of 0, with one unpaired electron and 76% of the atoms' spin on one N, it has 2 Zr at 2.16 Å and 2 Sr at 2.62 to 2.78 Å, where O had 2 Zr at 2.10 Å and 2 Sr at 2.56 to 2.80 Å. At a charge of +2, with one unpaired electron and 64% of the atoms' spin on one N, it has 1 O at 1.38 Å and 1 Zr at 2.22 Å, where O had 2 Zr at 2.10 Å and 1 Sr at 2.56 Å (of which 1 Sr is now 2.97 Å away and 1 Zr is now 2.31 Å away), and lies 0.4 Å off the site, and one O atom has moved 1.2 Å towards the defect's site. At a charge of +3, it has 2 O at 1.47 Å, 1 Zr at 2.08 Å and 1 Sr at 2.46 Å, where O had 2 Zr at 2.10 Å and 1 Sr at 2.56 Å (of which 1 Zr is now 4.08 Å away), and lies 1.9 Å off the site.", "The defect's own relaxation in HSE06 gained 0.02 eV at +3, 0.01 eV at +2, 0.01 eV at +1, 0.01 eV at 0 and 0.01 eV at −1.", "At a charge of 0 the defect can capture an electron from the conduction-band bottom, which frees 3.20 eV. The atoms then move, by 2.5 amu^½ Å in mass-weighted distance, and give 1.19 eV to phonons, so the emission peaks at 2.00 eV. Of that relaxation, 0.39 eV is the correction for the cell's size, mostly for the ions' polarisation beyond it. The motion and its forces are only those within the cell. By the forces that set off that motion, the phonons' mean energy is 55 meV, and so the Huang–Rhys factor is 22. That makes the band 0.60 eV wide at half its height in the cold, and 0.68 eV at 300 K. The two states' parabolas cross 0.84 eV up, which is the classical barrier to capture without light. Any error in HSE06's gap passes into these energies. Stiff modes rule the phonons' mean energy, so the Huang–Rhys factor is a lower bound. In our one test, HSE06 put the emission of C in GaN 0.6 eV too low.", "The levels on the other site are only for information, and are from r²SCAN's energies in the first supercell, counted from HSE06's valence-band top. On O1 it costs 0.05 eV more in mid-gap, and has (+3/+2) at 1.32 eV; (+2/0) at 1.86 eV; (0/−1) at 2.18 eV.", "No charge more positive than +3 was calculated, though it may reach one, so a level may be missing. Only the nearest neighbours are listed, so longer bonds may be left out. An element's sites are numbered in the order in which the structure lists them.", "In r²SCAN another spin lay about as low at a charge of +3. The hybrid wasn't run with that spin, so such a charge may be more stable than it seems here.", "HSE06 often makes so wide a gap too narrow, by a few tenths of an eV or, in the widest, by over 2 eV, so levels may lie further from one edge or both than is given, and one just inside the true gap may be missed."]}, "run_times": {"this_property": ["Our DFT code, r²SCAN single point (20 atoms, 36 k-points): 6 s on 4 vCPUs (Intel Xeon 6975P-C).", "Our DFT code, HSE06 single point with band energies (20 atoms, 24 k-points, bands at 7 k-points): 3.4 min on 16 vCPUs (Intel Xeon).", "Our DFT code, r²SCAN single point with band energies (20 atoms, 64 k-points, bands at 4 k-points): 8 s on 4 vCPUs (AMD EPYC 9R45).", "Our DFT code, r²SCAN DFPT Γ-point phonons, permittivity and Born charges with their ground state (20 atoms, 36 k-points, further k-points of its own for the field's response): 36 s on 16 vCPUs (Intel Xeon).", "pydefect, finite-size charge corrections, 97 runs: 1 to 3 s each on 4 vCPUs, summing to 3.5 min.", "Its runs, timed or not, include those on the perfect crystal, and the semilocal search for the defect's structures."]}}